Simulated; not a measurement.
{"formula": "Mn3FeO8", "space_group": "P6_3mc", "property": "band gap and magnetic moments under pressure", "method": {"name": "r²SCAN+U (U = 1.7 eV on Mn and 2.5 eV on Fe), from cells of slightly less and more volume with the shape and atoms relaxed, at 0 K", "program": "dft", "known_error": "In our tests of r²SCAN on nine mostly stiff crystals without moments, the gap's dE/d ln V was on average 1.0 eV from the measured one and its dE/dP 7 meV per GPa, though a soft crystal's error per GPa can be many times that, and those tests say nothing of a magnet's slopes."}, "notes": ["The remaining notes are on the crystal's structure and ground state.", "In our tests on oxides, the gap in r²SCAN with a U missed measured ones by 0.5 eV on average, and was about as often too wide as too narrow.", "r²SCAN+U can choose the wrong magnetic order, or give one to a crystal that really has none."], "caution": "Some of these results are doubtful; see the notes after them.", "values": {"gap_slope_with_pressure_meV_per_GPa": null, "gap_slope_with_log_volume_eV": null, "least_direct_gap_slope_with_log_volume_eV": null, "log_moment_slope_with_log_volume": 0.56, "hydrostatic_bulk_modulus_GPa": 134}, "structure": {"cell": {"a": 5.677, "c": 8.851}, "sites": [["Mn", "6c", 0.1678, 0.8322, 0], ["Fe", "2b", "1/3", "2/3", 0.2792], ["O", "2a", 0, 0, 0.1044], ["O", "2b", "1/3", "2/3", 0.8909], ["O", "6c", 0.1659, 0.8341, 0.3898], ["O", "6c", 0.4801, 0.5199, 0.1245]], "relaxed_in": "r²SCAN+U (U = 1.7 eV on Mn and 2.5 eV on Fe)", "starting_structure": "a calculated one from the Alexandria database"}, "ground_state": {"method": "r²SCAN+U", "program": "dft", "energy_above_hull_meV_per_atom": 95, "band_gap_eV": 0.63, "magnetic_order": "ferrimagnetic", "kind_of_order_is_decided_in_this_method": false}, "notes_on_the_results": {"notes": ["With 2% less and more volume (steps of 0.02 in ln V), and the shape and atoms relaxed, in the same magnetic order, the pressure changes by +2.82 and −2.55 GPa, which is a bulk modulus of 134 GPa. Each 1% of volume changes a by 0.25% and c by 0.51%.", "The r²SCAN+U gap changes by +30 meV when squeezed and by −38 meV when stretched. Those make no single slope. The squeezed side alone gives a dE/d ln V of −1.49 eV and the stretched side −1.92, and neither counts as a result.", "The least direct gap changes by +30 meV when squeezed and by −38 meV when stretched. Those make no single slope. The squeezed side alone gives a dE/d ln V of −1.49 eV and the stretched side −1.92, and neither counts as a result.", "The integral of the spin density's size, which is 1.16 μB per atom, changes by −1.07% when squeezed and by +1.17% when stretched, so d ln m/d ln V is 0.56. The net moment doesn't change.", "The remaining notes are on the crystal's structure and ground state.", "The magnetic order is undecided, since the lowest states are too close to rank with confidence.", "In its magnetic order, a distortion shifts atoms by up to 0.08 Å, which is averaged out in the structure that is given."]}, "run_times": {"this_property": ["r²SCAN+U relaxation in a fixed cell, 5 runs (24 atoms, 240 k-points, spin-polarised): from 47 s (4 steps) to 84 s (6 steps) on 16 vCPUs (AMD EPYC), summing to 5.5 min.", "r²SCAN+U single point with band energies, 3 runs (24 atoms, 240 k-points, bands at 38 k-points, spin-polarised): 34 to 36 s each on 16 vCPUs (AMD EPYC), summing to 1.8 min.", "Together these used 2.0 vCPU-hours."]}}